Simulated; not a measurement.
{"formula": "Na2MgAlF7", "space_group": "Imma", "property": "Seebeck coefficient against doping and temperature", "of": {"carriers": "holes"}, "method": {"name": "Boltzmann equation at a constant relaxation time, on HSE06's bands with spin–orbit coupling, as our own script fitted them to its levels and r²SCAN's", "program": "The DFT code and BoltzTraP2 26.3.1", "known_error": "In our only tests with gaps over 1 eV in r²SCAN, on three oxides and TiCoSb, whose gaps reach 2.2 eV, it fell short of all 14 measured coefficients, typically by a third."}, "notes": ["BoltzTraP2 interpolated the bands from 88 k-points that symmetry leaves distinct, and misses further points near the edges by about 3 meV.", "Each mass is that of one parabolic band with as many holes and the same conductivity or Seebeck coefficient.", "The values without an axis are for grains of all orientations side by side.", "While one sign of carrier conducts, the coefficient depends on how the relaxation time changes with energy, and not on its length. The second set of values has scattering in proportion to the density of states, which in doped crystals missed measurements by more, nearly always falling short, and sometimes had the wrong sign.", "Doping only moves the Fermi level in the static crystal's bands, which is crude at 10²¹ per cm³. Phonon drag and polarons are left out, and whether the crystal can be so doped or so heated isn't calculated.", "The remaining notes are on the crystal's structure and ground state.", "The gap of a halide in r²SCAN is typically 25 to 35% too narrow, by our tests."], "caution": "Some of these results are doubtful; see the notes after them.", "structure": {"cell": {"a": 7.027, "b": 9.977, "c": 7.299}, "sites": [["Na", "4a", 0, 0, 0], ["Na", "4c", 0.25, 0.25, 0.25], ["Mg", "4d", 0.25, 0.25, 0.75], ["Al", "4b", 0, 0, 0.5], ["F", "4e", 0, 0.25, 0.8638], ["F", "8h", 0, 0.0867, 0.2784], ["F", "16j", 0.186, 0.1125, 0.569]], "relaxed_in": "r²SCAN", "starting_structure": "a measured one from the Crystallography Open Database"}, "values": {"net_doping_per_cm3": [1e+18, 1e+19, 1e+20, 1e+21], "seebeck_coefficient_microvolt_per_K": {"300 K": [778, 580, 382, 188], "600 K": [850, 652, 454, 256], "900 K": [892, 694, 495, 298]}, "seebeck_coefficient_with_scattering_by_density_of_states_microvolt_per_K": {"300 K": [727, 529, 331, 136], "600 K": [806, 608, 410, 212], "900 K": [856, 658, 459, 261]}, "seebeck_coefficient_by_axis_microvolt_per_K": {"a": {"300 K": [777, 579, 381, 189], "600 K": [848, 650, 452, 254], "900 K": [886, 688, 490, 291]}, "b": {"300 K": [776, 578, 379, 181], "600 K": [840, 642, 443, 245], "900 K": [883, 684, 486, 288]}, "c": {"300 K": [801, 603, 408, 239], "600 K": [912, 714, 516, 320], "900 K": [952, 754, 555, 358]}}, "conductivity_over_relaxation_time_1e18_per_ohm_m_s": {"300 K": [0.0034, 0.034, 0.34, 3.0], "600 K": [0.0017, 0.017, 0.17, 1.6], "900 K": [0.0011, 0.011, 0.11, 1.0]}, "conductivity_over_relaxation_time_by_axis_1e18_per_ohm_m_s": {"a": {"300 K": [0.0052, 0.052, 0.51, 4.6], "600 K": [0.0026, 0.026, 0.26, 2.4], "900 K": [0.0016, 0.016, 0.16, 1.5]}, "b": {"300 K": [0.0045, 0.045, 0.45, 4.1], "600 K": [0.0022, 0.022, 0.21, 2.0], "900 K": [0.0013, 0.013, 0.13, 1.2]}, "c": {"300 K": [0.00055, 0.0055, 0.054, 0.48], "600 K": [0.00042, 0.0042, 0.042, 0.41], "900 K": [0.00035, 0.0035, 0.035, 0.35]}}, "fermi_level_below_the_valence_band_top_eV": {"300 K": [-0.18, -0.12, -0.06, 0.0], "600 K": [-0.43, -0.31, -0.19, -0.07], "900 K": [-0.69, -0.51, -0.34, -0.15]}, "conductivity_mass_in_electron_masses": {"300 K": [8.3, 8.3, 8.4, 9.3], "600 K": [16, 16, 16, 17], "900 K": [26, 26, 26, 27]}, "seebeck_mass_in_electron_masses": {"300 K": [9.0, 9.0, 9.0, 8.7], "600 K": [7.9, 7.9, 7.9, 7.7], "900 K": [7.3, 7.3, 7.3, 7.2]}, "highest_power_factor_over_relaxation_time_1e10_W_per_m_K2_s": {"300 K": 11, "600 K": 11, "900 K": 9.1}, "doping_at_that_power_factor_per_cm3": {"300 K": 1e+21, "600 K": 1e+21, "900 K": 1e+21}, "seebeck_coefficient_at_that_power_factor_microvolt_per_K": {"300 K": 188, "600 K": 256, "900 K": 298}, "gap_of_these_bands_eV": 9.19}, "ground_state": {"method": "r²SCAN", "program": "dft", "energy_above_hull_meV_per_atom": 0, "magnetic_order": "none"}, "notes_on_the_results": {"notes": ["The holes are so heavy that they may hop rather than move in bands, which the calculation assumes.", "The bands are r²SCAN's, corrected by a fit to HSE06's own levels at 36 k-points. Near the edges the fit misses a point that is left out of it by about 3 meV, on average.", "The bands have a gap of 9.19 eV, against a gap of 7.84 eV in r²SCAN with spin–orbit coupling.", "Within 0.3 eV of their top, the valence bands have maxima at a point near k = (0.56, 0, 0.03) (2 valleys), at the zone-boundary point k = (0.5, 0, 0.5) (2 valleys, 0.06 eV lower), at the zone-boundary point k = (0.5, 0, 0.5) (2 valleys, 0.10 eV lower), at the zone-boundary point k = (0.5, 0.5, 0.5) (2 valleys, 0.14 eV lower) and further off at other points. Here k is in the reciprocal axes of the conventional cell. Valleys with a barrier of under 15 meV between them count as one.", "The highest power factor is sought among the dopings of 10¹⁷ to 10²¹ per cm³ that give the coefficient the carriers' own sign, and leave the Fermi level within 0.5 eV of the gap. At 300, 600 and 900 K it is still rising at one of those limits."]}, "run_times": {"this_property": ["r²SCAN+SOC single point with band energies, 4 runs (22 atoms, 48 k-points): from 10 s (bands at 6 k-points) to 33 s (bands at 69 k-points) on 16 vCPUs (AMD EPYC), summing to 79 s.", "Gaussian-process model of a hybrid's correction to the bands, 3 runs: 1 to 2 s each on 4 vCPUs (Intel Xeon), summing to 4 s.", "HSE06+SOC single point with band energies, 3 runs (22 atoms, 16 k-points, light settings): from 80 s (bands at 9 k-points) to 93 s (bands at 12 k-points) on 16 vCPUs (AMD EPYC), summing to 4.3 min.", "BoltzTraP2, band interpolation and Boltzmann transport (22 atoms, 23 bands, 88 irreducible k-points): 9 s on 4 vCPUs (Intel Xeon).", "BoltzTraP2, band interpolation and search for valleys (22 atoms, 23 bands, 88 irreducible k-points): 3 s on 4 vCPUs (Intel Xeon).", "Together these used 91 vCPU-minutes."]}}